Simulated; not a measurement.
{"formula": "Cu2Sn3", "space_group": "R-3c", "property": "Mössbauer parameters", "of": {"nucleus": "119Sn"}, "method": {"name": "r²SCAN", "program": "dft", "known_error": "In our tests its isomer shifts missed 27 measured ones by 0.12 mm/s on average, and its splittings were typically a quarter off, and too large for tin(II)."}, "notes": ["The parameters are for atoms at rest. Velocities are for the γ ray of 23.87 keV. The splitting has the sign of eQVzz, for the excited level's tabulated quadrupole moment Q of −132 mb (Stone, IAEA, INDC(NDS)-0833, 2021).", "The isomer shift is against CaSnO₃ or SnO₂, from the density at the nucleus by a straight line that is fitted to the measured shifts of 27 sites. How well it ranks similar crystals hasn't been tested.", "Spin–orbit coupling is left out, which can move the gradients at and beside Sn. In our tests it moved some heavy elements' by next to nothing, and Bi's in Bi₂Se₃ by over half.", "The remaining notes are on the crystal's structure and ground state.", "r²SCAN puts grey tin, the reference for Sn, about 0.1 eV per atom too far below white tin, the metal (against the real difference in Mehl et al., arXiv:2010.07168). So a metal's formation energy can be about 0.1 eV too high for each Sn atom, as our fit to measured intermetallics also finds, with a wide scatter. That changes its energy above the hull only where elemental Sn is a competing phase."], "structure": {"cell": {"a": 6.84, "c": 15.57}, "sites": [["Cu", "12c", 0, 0, 0.1698], ["Sn", "18e", 0.3508, 0, 0.25]], "relaxed_in": "r²SCAN", "starting_structure": "a calculated one from the Alexandria database"}, "values": {"sites": {"Sn": {"isomer_shift_mm_per_s": 2.33, "quadrupole_splitting_mm_per_s": -1.33, "Vzz_1e21_V_per_m2": 15.9, "asymmetry": 0.23, "Vzz_axis": "at 83° to its shortest bond (to Cu)"}}}, "ground_state": {"method": "r²SCAN", "program": "dft", "energy_above_hull_meV_per_atom": 105, "magnetic_order": "none"}, "notes_on_the_results": {"notes": ["By Löwdin's projections, Sn's valence shell holds 1.65 s and 2.65 p electrons, of which the p orbital along the axis of Vzz holds 0.76 electrons, and the two across it 0.95 each on average. These counts move charge from anions to cations, so they compare only between sites with like neighbours, and to about 0.03 electron. In our tests an imbalance of under 0.2 electron followed the gradient poorly. In a few test crystals an s electron was worth about +3.6 mm/s of shift, and a p electron −0.4.", "The remaining notes are on the crystal's structure and ground state.", "Another structure of this formula, one from Alexandria in space group P6_3/mmc, lies 32 meV per atom below the crystal."]}, "run_times": {"this_property": ["r²SCAN single point with electric field gradients, 2 runs (10 atoms): 18 s (1,024 k-points) and 32 s (13×13×13 k-mesh) on 16 vCPUs (Intel Xeon).", "r²SCAN single point (10 atoms, 448 k-points): 58 s on 4 vCPUs (Intel Xeon).", "Together these used 17 vCPU-minutes."]}}